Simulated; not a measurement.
{"formula": "PbNdInCl6", "space_group": "P-31c", "property": "refractive index and optical absorption", "method": {"name": "r²SCAN+rVV10 by independent particles, moved to HSE06's gap, without excitons, local fields, phonons or spin–orbit coupling", "program": "our DFT code", "known_error": "We have no test with 4f electrons held in the core, and in our tests on 54 other crystals with direct gaps over 1.2 eV, it missed the refractive index measured below the gap by 3% on average."}, "notes": ["If p, d or f levels of Pb form a band edge, spin–orbit coupling mixes them, which can shrink the spread between polarisations. The 4f electrons of Nd are held in the core, so every transition from or to them is missing, and the real crystal can absorb light below these onsets.", "The onsets share the error of HSE06's gap. In our tests on ten halides of Tl or Pb, HSE06 without spin–orbit coupling missed the measured gap by 0.3 eV on average, either way.", "In our tests on five halides of Tl or Pb, HSE06's gap with the coupling was 0.4 to 1.0 eV narrower than the measured one.", "The remaining notes are on the crystal's structure and ground state.", "Nd is calculated as trivalent, with its 4f electrons held in the core, so their moment and levels are left out. Its PAW file is pslibrary's, regenerated with an added f projector that was set by agreement with VASP.", "The gap in r²SCAN+rVV10 is usually too narrow, but the 4f levels that are left out, above all Pr's and Tb's, can really lie inside a wide gap, and make the real one narrower still.", "With spin–orbit coupling a gap in r²SCAN+rVV10 is usually too narrow, so it needn't be nearer the real one than the gap without.", "The ground state's values with spin–orbit coupling are our DFT code's without it, plus the changes that VASP finds in r²SCAN, since our DFT code can't add it with our PAW files that hold 4f electrons in the core."], "caution": "Some of these results are doubtful; see the notes after them.", "structure": {"cell": {"a": 7.396, "c": 12.566}, "sites": [["Pb", "2c", "1/3", "2/3", 0.25], ["Nd", "2d", "2/3", "1/3", 0.25], ["In", "2b", 0, 0, 0], ["Cl", "12i", 0.0144, 0.3727, 0.6272]], "relaxed_in": "r²SCAN+rVV10", "starting_structure": "a calculated one from the Alexandria database"}, "values": {"refractive_index_at_long_wavelengths": 1.91, "electronic_permittivity": 3.64, "refractive_index_at_589_nm": 1.97, "refractive_index_at_589_nm_by_polarisation": {"across c": 1.99, "along c": 1.94}, "birefringence_at_long_wavelengths": 0.051, "birefringence_at_589_nm": 0.055, "abbe_number": 19, "onset_of_direct_absorption_at_1_per_μm_eV": 4.36, "onset_above_band_gap_eV": 0.05, "onset_of_direct_absorption_at_10_per_μm_eV": 4.46, "direct_absorption_at_589_nm_per_μm": 0, "efficiency_of_an_ideal_solar_cell_0.5_μm_thick_by_direct_absorption_percent": 0.0}, "ground_state": {"method": "r²SCAN+rVV10", "program": "our DFT code", "energy_above_hull_meV_per_atom": 96, "magnetic_order_without_4f_moments": "none"}, "notes_on_the_results": {"notes": ["Every transition is moved up by 0.55 eV, which makes the least direct gap 4.33 eV, as in HSE06. The band gap in HSE06 is 4.31 eV, and without phonons nothing is absorbed between the two.", "The transition across r²SCAN+rVV10's least direct gap, at Γ, is allowed: its Kane energy 2|p|²/m is 1.17 eV, as a mean over polarisations (0.00 across c and 3.5 along c). Another strong transition lies only 0.15 eV higher, and isn't counted.", "Some polarisation reaches 1 per μm at 4.33 eV, and at 4.42 eV all of them do, a spread of 0.09 eV. By axis, it is first reached at 4.42 eV across c and 4.33 eV along c.", "Up to 11 eV, the mean ε₂, smoothed by 0.1 eV, has peaks of 4.5 at 4.7 eV, 5.1 at 5.7 eV, 6.7 at 6.9 eV and 3.3 at 9.5 eV.", "Spin–orbit coupling, which is left out, narrows the least direct gap by an estimated 0.63 eV, and may move the onsets by as much.", "The remaining notes are on the crystal's structure and ground state.", "The ground state's band edges weren't searched for again with spin–orbit coupling, so its gap with that may be too wide."]}, "run_times": {"this_property": ["Our DFT code, HSE06 single point with band energies (18 atoms, 12 k-points, bands at 4 k-points): 2.9 min on 16 vCPUs (Intel Xeon).", "Our DFT code, r²SCAN+rVV10 single point with independent-particle optics (18 atoms, 48 k-points, 193 bands, k·p interpolation between the k-points): 2.7 min on 4 vCPUs (Intel Xeon).", "Our DFT code, r²SCAN+rVV10 single point with independent-particle optics (18 atoms, 48 k-points, 1 k-point for the optics, 59 empty bands): 67 s on 4 vCPUs (Intel Xeon).", "Together these used 62 vCPU-minutes."]}}